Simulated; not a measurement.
{"formula": "CaMgTe2", "space_group": "R-3m", "property": "Seebeck coefficient against doping and temperature", "of": {"carriers": "electrons"}, "method": {"name": "Boltzmann equation at a constant relaxation time, on r²SCAN's bands with spin–orbit coupling and without rVV10", "program": "The DFT code and BoltzTraP2 26.3.1", "known_error": "In our only tests with gaps over 1 eV in r²SCAN, on three oxides and TiCoSb, whose gaps reach 2.2 eV, it fell short of all 14 measured coefficients, typically by a third."}, "notes": ["Each mass is that of one parabolic band with as many electrons and the same conductivity or Seebeck coefficient.", "The values without an axis are for grains of all orientations side by side.", "While one sign of carrier conducts, the coefficient depends on how the relaxation time changes with energy, and not on its length. The second set of values has scattering in proportion to the density of states, which in doped crystals missed measurements by more, nearly always falling short, and sometimes had the wrong sign.", "Doping only moves the Fermi level in the static crystal's bands, which is crude at 10²¹ per cm³. Phonon drag and polarons are left out, and whether the crystal can be so doped or so heated isn't calculated.", "The remaining notes are on the crystal's structure and ground state.", "The gap in r²SCAN+rVV10 is typically 20 to 30% too narrow, by our tests.", "With spin–orbit coupling a gap in r²SCAN+rVV10 is usually too narrow, so it needn't be nearer the real one than the gap without."], "values": {"net_doping_per_cm3": [1e+18, 1e+19, 1e+20, 1e+21], "seebeck_coefficient_microvolt_per_K": {"300 K": [-506, -310, -137, -51], "600 K": [-616, -418, -232, -95], "900 K": [-683, -485, -293, -129]}, "seebeck_coefficient_with_scattering_by_density_of_states_microvolt_per_K": {"300 K": [-452, -257, -86, -26], "600 K": [-542, -346, -160, -49], "900 K": [-603, -406, -215, -71]}, "seebeck_coefficient_by_axis_microvolt_per_K": {"a": {"300 K": [-509, -314, -144, -55], "600 K": [-629, -432, -246, -102], "900 K": [-698, -500, -307, -138]}, "c": {"300 K": [-502, -306, -131, -44], "600 K": [-602, -405, -217, -84], "900 K": [-666, -468, -276, -116]}}, "conductivity_over_relaxation_time_1e18_per_ohm_m_s": {"300 K": [0.072, 0.72, 7.0, 61], "600 K": [0.067, 0.67, 6.6, 60], "900 K": [0.063, 0.63, 6.2, 57]}, "conductivity_over_relaxation_time_by_axis_1e18_per_ohm_m_s": {"a": {"300 K": [0.052, 0.52, 5.1, 54], "600 K": [0.052, 0.52, 5.2, 54], "900 K": [0.052, 0.52, 5.2, 52]}, "c": {"300 K": [0.11, 1.1, 11, 74], "600 K": [0.099, 0.98, 9.4, 72], "900 K": [0.086, 0.86, 8.3, 68]}}, "undoped_seebeck_coefficient_microvolt_per_K": {"900 K": -348}, "undoped_seebeck_coefficient_with_scattering_by_density_of_states_microvolt_per_K": {"900 K": 28}, "undoped_seebeck_coefficient_by_axis_microvolt_per_K": {"a": {"900 K": -263}, "c": {"900 K": -464}}, "undoped_conductivity_over_relaxation_time_1e18_per_ohm_m_s": {"900 K": 5.3e-05}, "undoped_conductivity_over_relaxation_time_by_axis_1e18_per_ohm_m_s": {"a": {"900 K": 4.6e-05}, "c": {"900 K": 6.7e-05}}, "undoped_carriers_of_each_sign_per_cm3": {"900 K": 520000000000000.0}, "fermi_level_above_the_conduction_band_bottom_eV": {"300 K": [-0.09, -0.02, 0.06, 0.25], "600 K": [-0.23, -0.11, 0.02, 0.24], "900 K": [-0.41, -0.23, -0.04, 0.22]}, "conductivity_mass_in_electron_masses": {"300 K": [0.39, 0.39, 0.41, 0.46], "600 K": [0.42, 0.42, 0.43, 0.47], "900 K": [0.45, 0.45, 0.45, 0.49]}, "seebeck_mass_in_electron_masses": {"300 K": [1.1, 1.1, 1.2, 1.7], "600 K": [1.3, 1.3, 1.4, 1.7], "900 K": [1.4, 1.5, 1.5, 1.7]}, "highest_power_factor_over_relaxation_time_1e10_W_per_m_K2_s": {"300 K": 16, "600 K": 54, "900 K": 96}, "doping_at_that_power_factor_per_cm3": {"300 K": 7e+20, "600 K": 8e+20, "900 K": 9e+20}, "seebeck_coefficient_at_that_power_factor_microvolt_per_K": {"300 K": -63, "600 K": -106, "900 K": -134}, "with_a_coefficient_of_at_least_100_microvolt_per_K": {"highest_power_factor_over_relaxation_time_1e10_W_per_m_K2_s": {"300 K": 14}, "doping_at_that_power_factor_per_cm3": {"300 K": 2e+20}, "seebeck_coefficient_at_that_power_factor_microvolt_per_K": {"300 K": -101}}, "gap_of_these_bands_eV": 1.94}, "structure": {"cell": {"a": 4.335, "c": 21.322}, "sites": [["Ca", "3a", 0, 0, 0], ["Mg", "3b", 0, 0, 0.5], ["Te", "6c", 0, 0, 0.2436]], "relaxed_in": "r²SCAN+rVV10", "starting_structure": "a calculated one from the Alexandria database"}, "ground_state": {"method": "r²SCAN+rVV10", "program": "dft", "energy_above_hull_meV_per_atom": 34, "magnetic_order": "none"}, "notes_on_the_results": {"notes": ["The bands have a gap of 1.94 eV, against a gap of 2.19 eV without spin–orbit coupling.", "Within 0.3 eV of their bottom, the conduction bands have minima at the zone-boundary point k = (0, 0.5, 1) (3 valleys) and at the zone-boundary point k = (0, 0.5, 1) (3 valleys, 0.12 eV higher). Here k is in the reciprocal axes of the conventional cell. Valleys with a barrier of under 15 meV between them count as one. Where two bands cross, the interpolation can make the crossing look like a valley.", "The sums count the calculated bands' states within 1.2 eV of the band edges, with BoltzTraP2's limit on the Fermi function's argument (fd._FD_XMAX) set to 60. For the second set, our script finds the mean squared velocity at each energy in bins of 0.005 meV, on up to eight randomly shifted k-meshes.", "BoltzTraP2 interpolated the bands from 319 k-points that symmetry leaves distinct, and misses further points near the edges by about 1 meV. As a check, the sums were repeated with those further points in the interpolation, with other random shifts. That changes the given tables of Seebeck coefficients and conductivities by 1% or less, with a coefficient's size taken as at least 86 μV/K and at most 500.", "The undoped values hang on the gap, and the coefficient above all on the assumption that electrons and holes have the same relaxation time. At 900 K the two sets disagree even in its sign, so the bands alone don't settle it. At 900 K they hold only for a perfect crystal, since a real one's defects can outnumber so few carriers. At 300 and 600 K so few carriers cross the gap that they aren't given.", "The highest power factor is sought among the dopings of 10¹⁷ to 10²¹ per cm³ that give the coefficient the carriers' own sign, and leave the Fermi level within 0.5 eV of the gap. At 300 K its coefficient is under 100 μV/K in size, so the carriers' own conduction of heat would leave a poor thermoelectric."]}, "run_times": {"this_property": ["r²SCAN single point, 2 runs (4 atoms): 5 s (108 k-points) and 7 s (392 k-points) on 4 vCPUs (AMD EPYC).", "r²SCAN single point with band energies, 2 runs (4 atoms, 108 k-points): 6 s (bands at 8 k-points) and 10 s (bands at 68 k-points) on 4 vCPUs (AMD EPYC).", "r²SCAN+SOC single point with band energies (4 atoms, 108 k-points, bands at 48 k-points): 13 s on 4 vCPUs (AMD EPYC).", "r²SCAN+SOC single point with band energies, 2 runs (4 atoms, 108 k-points): 9 s (bands at 138 k-points) and 11 s (bands at 173 k-points) on 16 vCPUs (AMD EPYC).", "BoltzTraP2, band interpolation and Boltzmann transport, 2 runs (4 atoms, 6 bands): 13 s (319 irreducible k-points) and 13 s (359 irreducible k-points) on 4 vCPUs (AMD EPYC).", "BoltzTraP2, band interpolation and search for valleys (4 atoms, 6 bands, 319 irreducible k-points): 5 s on 4 vCPUs (AMD EPYC).", "Together these used 10 vCPU-minutes."]}}